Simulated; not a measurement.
{"reaction": "AlMe2(NSi2H6) → AlMe2 + NSi2H6", "what": "Loss of NSi2H6 from (disilylamido)dimethylaluminium as a radical, in the gas", "ligands": {"Me": "methyl", "NSi2H6": "disilylamido"}, "about": "Each species is calculated as one uncharged molecule in vacuum, in its lowest form found, whatever its form in a real solid, liquid or vapour. Molecules are chosen to fill series, and some have never been made.", "series": ["Loss of NSi2H6 from MMe2(NSi2H6) as a radical, in the gas", "Loss of X from AlMe2X as a radical, in the gas"], "method": {"program": "The DFT code, in Gaussian basis sets, with all electrons and scalar relativity (X2C).", "structures": "Shapes, conformers and spins were searched with the learned potential OrbMol-v2. The lowest few of each spin were then relaxed in PBE0-D3(BJ), which also gave the harmonic vibrations. That used x2c-TZVPPall on C and H, and the energies' basis on other atoms.", "energies": "Single points on those structures, each with a search for lower electronic states, in x2c-TZVPPall (quadruple zeta from K on) with added diffuse functions, and with no counterpoise correction. Open shells are unrestricted, and so is a singlet where that lowers it. Each species has the spin that is lowest in ωB97M-V, which is the main method. ωB97M(2) is a double hybrid.", "CCSD(T)": "On restricted Hartree–Fock orbitals, in x2c-TZVPPall, plus MP2's change on going to x2c-QZVPPall with added diffuse functions. Hf to Hg instead have cc-pwCVTZ-PP and cc-pwCVQZ-PP, with core potentials. The valence is correlated, with any shells just under it, and the rest is frozen. It isn't extrapolated to a complete basis.", "thermal_terms": "An ideal gas at 1 bar, of rigid rotors with PBE0-D3(BJ)'s unscaled harmonic vibrations. The entropy of modes under about 100 cm⁻¹ is damped by Grimme's formula. Only one conformer counts, so entropies and free energies of floppy molecules are rough. All the methods share these terms, and the spin–orbit shift.", "charges_and_bond_orders": "Intrinsic charges and spin populations come from the DFT code's own form of intrinsic atomic orbitals, and bond orders are Wiberg–Mayer indices in similar orbitals.", "spin_orbit_coupling": "Only degenerate radicals' first-order lowering is counted, from their PBE0 orbitals, or for a free atom from the DFT code's built-in PBE atom."}, "check_against_measurements": "This reaction counts as unchecked, as the check had too few cases like it. On 36 measured main-group bond enthalpies (nearly all to H, halogens or alkyls, and none of them to Ga or In), ωB97M-V is off by a mean of 10 kJ/mol (3.1%), and passes the marks that were set beforehand.", "check_of_the_search": "Of 139 random reactions that were searched again, with 2.5 times the effort and other random starts, 0 of 263 species and 2 of 32 saddles came out over 4 kJ/mol lower. The largest fall in a barrier was 41 kJ/mol (13%). The reaction enthalpies moved by a mean of 0.1 kJ/mol (0.04%). That leaves out 1 whose repeat hadn't ended.", "products_less_reactants": {"enthalpy_at_298_K_kJ_per_mol": {"ωB97M-V": 491.7, "PBE0-D3(BJ)": 462.6, "r²SCAN-D4": 454.3, "ωB97M(2)": 491.9, "CCSD(T)": 490.6}, "agreement": "The 5 values agree on its sign. They span 38 kJ/mol, or 8% of ωB97M-V's.", "its_parts_kJ_per_mol": {"ωB97M-V electronic energy": 504.0, "spin–orbit shift": 0.0, "PBE0-D3(BJ) zero-point energy": -14.9, "heating to 298 K": 2.6}, "PBE0-D3(BJ)_entropy_at_298_K_J_per_mol_K": 193, "ωB97M-V_Gibbs_energy_at_1_bar_kJ_per_mol": {"298 K": 434, "500 K": 395, "700 K": 357}, "D3(BJ)_dispersion's_part_of_PBE0's_value_kJ_per_mol": 14.5}, "the_broken_bond_in_PBE0-D3(BJ)": {"ligand": "NSi2H6", "distances_Å": {"Al–N": 1.808}, "bond_order": 0.82, "relaxed_force_constant_N_per_m": 312, "ligand's_intrinsic_charge_e": -0.44, "ligand's_Bader_charge_e": -0.83, "electronic_energy_to_part_the_unrelaxed_fragments_kJ_per_mol": 487, "their_relaxation_afterwards_kJ_per_mol": {"the rest": -3, "the ligand": -10}}, "ceilings_on_the_rate": {"method": "A rough ceiling, as no path was searched: the equilibrium constant, times the rate at which the two products would rejoin if every collision of hard spheres 5 Å across did so, and at most kT/h. A barrier to rejoining, a change of spin or the need to line up makes the real rate lower, perhaps by powers of ten. It's the forward rate alone, in the high-pressure limit, so a small molecule at a reactor's pressure can be far slower, and a surface far faster. The rates aren't checked against measurements, and an error of 10 kJ/mol changes one 8-fold at 300 °C. The methods share their entropies, whose error can be tenfold too, and isn't in the spread.", "200 °C": {"log10_of_the_rate_per_s": {"ωB97M-V": -34.4, "PBE0-D3(BJ)": -31.1, "r²SCAN-D4": -30.2, "ωB97M(2)": -34.4, "CCSD(T)": -34.2}, "spread_across_methods_in_powers_of_ten": 4.1, "in_ωB97M-V": {"set_by": "the products' parting", "ΔH_kJ_per_mol": 491, "log10_of_the_prefactor_of_exp(−ΔH/RT)_per_s": 19.8}}, "300 °C": {"log10_of_the_rate_per_s": {"ωB97M-V": -24.9, "PBE0-D3(BJ)": -22.3, "r²SCAN-D4": -21.5, "ωB97M(2)": -25.0, "CCSD(T)": -24.8}, "spread_across_methods_in_powers_of_ten": 3.4, "in_ωB97M-V": {"set_by": "the products' parting", "ΔH_kJ_per_mol": 490, "log10_of_the_prefactor_of_exp(−ΔH/RT)_per_s": 19.7}}, "400 °C": {"log10_of_the_rate_per_s": {"ωB97M-V": -18.3, "PBE0-D3(BJ)": -16.1, "r²SCAN-D4": -15.4, "ωB97M(2)": -18.3, "CCSD(T)": -18.2}, "spread_across_methods_in_powers_of_ten": 2.9, "in_ωB97M-V": {"set_by": "the products' parting", "ΔH_kJ_per_mol": 489, "log10_of_the_prefactor_of_exp(−ΔH/RT)_per_s": 19.6}}}, "species": [{"species": "AlMe2(NSi2H6)", "name": "(disilylamido)dimethylaluminium", "formula": "C2H12AlNSi2", "spin": "singlet", "starts_relaxed": {"by the learned potential": 24, "by DFT, until clearly higher": 3}, "in_PBE0-D3(BJ)": {"bonds_to_the_centre": [{"ligand": "Me", "count": 2, "distances_Å": {"Al–C": 1.95}, "bond_order": 0.83, "relaxed_force_constant_N_per_m": 232, "ligand's_intrinsic_charge_e": -0.37}, {"ligand": "NSi2H6", "count": 1, "distances_Å": {"Al–N": 1.808}, "bond_order": 0.82, "relaxed_force_constant_N_per_m": 312, "ligand's_intrinsic_charge_e": -0.44}], "angles_degrees": {"C–Al–C": [125], "C–Al–N": [116, 120]}, "centre's_charge_e": {"intrinsic": 1.18, "Bader": 2.34}, "dipole_moment_D": 1.32, "highest_filled_level_eV": -7.6, "orbital_gap_eV": 7.01, "zero_point_energy_kJ_per_mol": 336.1, "entropy_at_298_K_J_per_mol_K": 444, "strongest_harmonic_infrared_bands_[cm⁻¹,km/mol]": [[941, 736], [954, 224], [967, 408], [2196, 268], [2205, 335]], "atoms_Å": "Al 0.000 0.000 0.000; C -0.171 -0.051 1.942; H 0.679 0.424 2.438; H -1.082 0.442 2.293; H -0.219 -1.084 2.300; C 1.660 0.360 -0.953; H 1.588 1.276 -1.547; H 2.500 0.475 -0.265; H 1.906 -0.442 -1.654; Si -1.602 -0.310 -2.655; N -1.515 -0.334 -0.928; Si -2.976 -0.699 -0.071; H -1.949 -1.648 -3.209; H -0.285 0.099 -3.207; H -2.633 0.650 -3.136; H -3.473 0.468 0.708; H -4.028 -1.086 -1.051; H -2.784 -1.825 0.882"}}, {"species": "AlMe2", "name": "dimethylaluminium", "formula": "C2H6Al", "spin": "doublet", "⟨S²⟩_in_ωB97M-V": 0.751, "starts_relaxed": {"by the learned potential": 16, "by DFT, until clearly higher": 1}, "in_PBE0-D3(BJ)": {"bonds_to_the_centre": [{"ligand": "Me", "count": 2, "distances_Å": {"Al–C": 1.969}, "bond_order": 0.87, "relaxed_force_constant_N_per_m": 207, "ligand's_intrinsic_charge_e": -0.38}], "angles_degrees": {"C–Al–C": [118]}, "centre's_charge_e": {"intrinsic": 0.76, "Bader": 1.49}, "centre's_intrinsic_spin_population": 0.82, "dipole_moment_D": 0.43, "highest_filled_level_eV": -4.98, "orbital_gap_eV": 3.22, "zero_point_energy_kJ_per_mol": 182.5, "entropy_at_298_K_J_per_mol_K": 312, "strongest_harmonic_infrared_bands_[cm⁻¹,km/mol]": [[672, 60], [738, 74], [1185, 15], [3021, 20], [3096, 20]], "atoms_Å": "Al 0.000 0.000 0.000; C 1.318 0.238 1.444; H 0.907 0.658 2.362; H 1.767 -0.732 1.685; H 2.128 0.891 1.100; C 0.656 -0.666 -1.733; H 1.182 -1.616 -1.586; H -0.125 -0.820 -2.479; H 1.383 0.043 -2.143"}}, {"species": "NSi2H6", "name": "disilylaminyl radical", "formula": "H6NSi2", "smiles": "[SiH3][N][SiH3]", "spin": "doublet", "⟨S²⟩_in_ωB97M-V": 0.754}], "run_times": ["search over shapes, conformers and spins, with the learned potential OrbMol-v2, 3 runs (9 to 18 atoms): 14 to 71 s each on 4 vCPUs (AMD EPYC).", "PBE0-D3(BJ) relaxations and vibrations, in the DFT code (18 atoms): 362 s on 8 vCPUs (AMD EPYC).", "single points in four functionals, with PBE0's charges and bond orders, in the DFT code (18 atoms): 81 s on 8 vCPUs (AMD EPYC).", "PBE0-D3(BJ) relaxations and vibrations, in the DFT code, 2 runs (9 atoms): 30 to 34 s each on 4 vCPUs (AMD EPYC).", "single points in four functionals, with PBE0's charges and bond orders, in the DFT code, 2 runs (9 atoms): 33 to 47 s each on 4 vCPUs (AMD EPYC).", "CCSD(T) in a triple-zeta basis, and MP2 in a quadruple-zeta one, in the DFT code (18 atoms): 160 s on 16 vCPUs (AMD EPYC).", "CCSD(T) in a triple-zeta basis, and MP2 in a quadruple-zeta one, in the DFT code, 2 runs (9 atoms): 18 to 49 s each on 8 vCPUs (AMD EPYC).", "PBE0-D3(BJ) single points of the two unrelaxed fragments, in the DFT code (9 atoms): 12 s on 4 vCPUs (AMD EPYC)."]}